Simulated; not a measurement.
{"formula": "CuFeIrS4", "space_group": "Imma", "property": "Bader charges", "method": {"name": "r²SCAN, with Bader's analysis of the density", "program": "our DFT code", "known_error": "In our tests on over 100 crystals, our DFT code's and VASP's mean charges of an element differed by 0.01 e in the median, and by about 0.3 e at most, in perchlorates, where our DFT code's match a calculation with all the electrons."}, "notes": ["Sites are numbered by element in the order of the structure's list, and are given only where an element's atoms differ by 0.05 e or more.", "A Bader charge is not an oxidation state: in a salt it's usually smaller, and in an alloy it also counts how the atoms share the space.", "Our own script averages the atoms' charges, and gives any maximum of the density on a bond between two like atoms of a non-metal or metalloid to those atoms.", "Electrons between the atoms, as in an electride, count as an atom's unless the density has a maximum there.", "The values leave out spin–orbit coupling.", "The remaining notes are on the crystal's structure and ground state.", "Without a U, r²SCAN can turn an insulating sulfide or selenide with moments into a metal, as r²SCAN did GaV₄S₈ in our tests, though most such metals had no gap in HSE06 either.", "r²SCAN can give a metal moments that are too large, or that the real one lacks, and can choose the wrong order."], "values": {"mean_charges_e": {"Cu": 0.59, "Fe": 1.07, "Ir": 0.64, "S": -0.58}, "charges_of_unlike_sites_e": {"S1": -0.61, "S2": -0.54}, "mean_basin_volumes_Å3": {"Cu": 13.8, "Fe": 9.3, "Ir": 15.2, "S": 19.3}}, "structure": {"cell": {"a": 6.739, "b": 7.034, "c": 9.733}, "sites": [["Cu", "4e", 0, 0.25, 0.6297], ["Fe", "4c", 0.25, 0.25, 0.25], ["Ir", "4a", 0, 0, 0], ["S", "8h", 0, 0.0207, 0.2422], ["S", "8i", 0.2331, 0.25, 0.0114]], "relaxed_in": "r²SCAN", "starting_structure": "a calculated one, made by putting other elements into a structure from the Materials Project or the Crystallography Open Database and relaxing it with the learned potential PET-OMat"}, "ground_state": {"method": "r²SCAN", "program": "our DFT code", "energy_above_hull_meV_per_atom": 57, "magnetic_order": "antiferromagnetic"}, "run_times": {"this_property": ["Our DFT code, r²SCAN single point with Bader charges (28 atoms, 192 k-points, spin-polarised): 86 s on 16 vCPUs (AMD EPYC)."]}}